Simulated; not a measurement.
{"material": "amorphous SiO₂/largely crystalline HfO₂ with an oxide layer of 75% Ho and 25% Ce", "family": "dipole layers between amorphous silica and largely crystalline hafnia", "design": {"dopant": "Ho", "codopant": "Ce", "share": 25}, "added_cations_1e14_per_cm2": {"Ce": 1.81, "Ho": 5.44}, "method": "Learned potentials made this structure. NEP89 quenched the two films, and PET-MAD relaxed them, and then, with every mass set to 25 u, melted the middle of the stack at 5000 K, held it at 3200 K for 4.5 ps, cooled it to 1400 K in 9 ps and then to 100 K, and relaxed it. r²SCAN in our DFT code at 500 eV (PAW, Γ point, dipole correction) then relaxed it for up to 12 steps, towards 0.12 eV/Å. Atoms tagged 0 stayed where the potentials put them, and those tagged 2 moved as one body. The undoped stacks' and crystalline oxides' values were calculated beforehand in our DFT code, with the same PAW files. A threshold shift is the vacuum step of a blank, which is the same stack with a layer of HfO₂, less this stack's. The learned potential is poor for open 4f shells, so it melted Y in place of Ho, and only the DFT relaxation tells the two apart. There Ho is trivalent, with its 4f electrons held in the core, so their levels are left out of the gap.", "check_against_measurements": "This method missed its check: for six elements, differences between mean shifts were 0.32 V off, where 0.25 was allowed and predicting no change gives 0.44. That supports a large change's direction, and not its size. The other quantities are unchecked. No measured shift was compared for Ce. No measured shift was compared for Ho.", "limits": "There is no silicon channel, gate metal or fixed charge, and the layer was put at the interface by hand. The potentials have no explicit long-range electrostatics. PET-MAD's energies favour large dipoles more than r²SCAN's do, so it probably exaggerates differences between layers. The slab's free faces can set its gap. The melt's height is fixed by an assumed volume for each oxide, which the added thickness mostly repeats.", "note": "This is one small glass. Its step scatters from glass to glass by 0.6 to 1.2 V, depending on the layer, so only the mean of many is a prediction. A state's shares are as our DFT code divides it among the atoms, and another division would give other shares.", "caution": "Some of these results are doubtful; see the notes after them.", "zero_of_the_shifts": "The blank only adds HfO₂ to HfO₂, which should shift nothing, yet its vacuum step lies 0.26 ± 0.05 V from that of the stack with no layer, for an unknown cause. So the zero of these shifts is unsure by about that much, and those from the blank were mostly more negative than the measured ones.", "threshold_shift_of_all_cells_V": {"mean": -0.411, "standard_error": 0.067, "cells": 126, "mean_from_the_stack_with_no_layer": -0.133}, "r2SCAN": {"vacuum_step_hafnia_less_silica_eV": -1.452, "slab_gap_eV": 1.122, "highest_filled_state_shares": {"O": 0.95, "Si": 0.04, "Hf": 0.0, "Ce": 0.0, "Ho": 0.01}, "lowest_empty_state_shares": {"O": 0.03, "Si": 0.0, "Hf": 0.0, "Ce": 0.97, "Ho": 0.0}, "threshold_shift_V": 0.083, "largest_force_left_eV_per_angstrom": 0.042, "dopants": {"Ce": {"effective_coordination_number": 5.6, "oxygen_bond_angstrom": 2.261, "share_of_its_oxygens_on_Si": 0.31, "share_of_its_oxygens_on_Hf": 0.69}, "Ho": {"effective_coordination_number": 5.1, "oxygen_bond_angstrom": 2.213, "share_of_its_oxygens_on_Si": 0.46, "share_of_its_oxygens_on_Hf": 0.65}}, "Si_O_Si_bridges": 42, "oxygens_on_one_Si": 12, "O_O_bonds": 0}, "structure_from_the_learned_potentials": {"cell_angstrom": [10.5, 10.5, 29.0], "elements": "O O Si O O O O Si Si O O Si O O O Si O O Si Si Si O O Si O O O Si O O Si Si O O O O O Si Si O O O Si Si O O Si O O Si O O O O O O O O O Si O Si Si O O O O Si Si O O Si Hf O O O Hf Hf O O O Hf O Hf O Hf Hf O O Hf Hf O O O O Hf O O O O Hf Hf O Hf Hf O O O O O O O O O Hf Hf Hf Hf O O O O O Hf O O Hf O O O O Hf O O O Hf Hf O O O Hf O O O Ce O O O Ho Ho O Ho O O O O Ho Ho O Ce O O O Ho O", "tags": "100010111010110001101101111100110011101101010001000101011110010100001000112212121111212222222122211212122112112211121222122111111112122211221221111111111111111111111", "positions_angstrom": [[8.021, 10.022, 10.29], [0.514, 7.755, 7.927], [7.578, 5.099, 5.966], [5.448, 2.96, 7.32], [0.094, 9.864, 10.698], [6.96, 9.418, 5.748], [9.9, 6.936, 12.261], [7.491, 4.367, 12.537], [2.61, 0.559, 9.364], [1.35, 4.02, 5.381], [9.491, 1.783, 11.073], [0.034, 3.964, 6.366], [1.236, 1.386, 9.59], [5.869, 1.157, 10.43], [3.249, 5.728, 5.612], [6.077, 6.374, 8.219], [7.47, 6.648, 5.392], [9.847, 6.171, 9.677], [10.245, 0.753, 10.001], [3.808, 7.034, 6.376], [5.121, 4.877, 10.603], [6.082, 4.33, 11.756], [5.039, 7.69, 5.547], [0.09, 0.313, 14.466], [3.69, 5.255, 11.271], [7.879, 2.854, 13.043], [4.672, 6.498, 14.154], [3.576, 7.352, 13.298], [6.71, 7.757, 7.652], [0.316, 5.029, 7.557], [6.635, 10.408, 9.656], [4.63, 0.91, 11.44], [4.504, 6.445, 7.75], [2.979, 3.756, 7.452], [7.413, 5.335, 13.792], [3.308, 0.212, 10.797], [8.663, 4.721, 11.48], [4.164, 3.02, 8.277], [9.914, 5.686, 11.235], [6.855, 8.181, 12.654], [4.05, 3.232, 5.129], [1.907, 6.237, 9.584], [5.555, 2.891, 5.713], [8.917, 1.682, 12.576], [9.461, 0.794, 8.56], [3.743, 1.508, 8.685], [9.966, 0.881, 7.03], [6.491, 8.966, 15.5], [0.534, 10.145, 6.718], [2.902, 4.169, 5.861], [2.411, 9.718, 8.457], [5.946, 6.055, 9.81], [6.595, 4.036, 5.201], [4.292, 7.899, 11.964], [0.008, 2.388, 6.753], [8.585, 7.881, 17.895], [9.644, 0.309, 15.806], [5.722, 9.08, 10.157], [2.872, 8.312, 14.389], [0.559, 6.25, 8.568], [9.084, 4.483, 5.8], [5.63, 8.756, 11.748], [1.488, 8.949, 7.371], [4.666, 3.747, 9.587], [8.576, 0.774, 6.22], [6.12, 1.372, 5.538], [6.996, 5.216, 7.501], [7.029, 0.372, 6.474], [2.18, 5.789, 11.149], [2.605, 8.134, 6.485], [6.599, 0.377, 8.099], [6.583, 7.89, 6.028], [1.409, 2.095, 18.612], [3.205, 9.006, 20.154], [6.478, 5.574, 23.863], [1.559, 0.326, 22.057], [9.274, 3.764, 19.616], [2.67, 9.072, 22.339], [2.361, 3.938, 18.348], [9.336, 3.824, 21.859], [6.278, 6.231, 16.413], [1.579, 5.981, 18.231], [8.413, 0.228, 18.01], [3.996, 3.802, 19.609], [4.036, 2.076, 23.828], [4.189, 0.261, 19.579], [0.084, 0.322, 23.444], [4.089, 0.326, 21.863], [9.284, 2.075, 23.819], [2.673, 2.075, 22.348], [7.92, 5.573, 22.335], [9.283, 5.578, 23.815], [6.479, 9.068, 23.864], [8.076, 2.096, 20.193], [1.227, 2.074, 23.871], [5.334, 0.32, 23.448], [4.086, 3.822, 21.864], [0.46, 0.127, 18.582], [5.986, 10.076, 19.744], [6.805, 3.821, 22.056], [4.201, 7.212, 19.764], [5.333, 7.32, 23.442], [10.215, 1.7, 13.614], [5.334, 3.822, 23.449], [7.922, 2.072, 22.341], [8.055, 5.615, 20.057], [10.5, 5.392, 19.412], [1.556, 3.824, 22.058], [4.502, 9.83, 17.71], [5.315, 5.29, 19.904], [9.334, 7.322, 21.852], [6.806, 0.322, 22.054], [4.974, 2.105, 18.865], [2.794, 5.699, 20.172], [6.969, 7.068, 14.702], [0.081, 3.823, 23.447], [10.039, 9.277, 17.389], [2.67, 5.575, 22.342], [1.226, 5.576, 23.865], [9.338, 0.327, 21.856], [0.853, 4.875, 11.467], [4.084, 7.321, 21.858], [6.479, 2.07, 23.868], [4.639, 2.23, 16.802], [6.5, 1.685, 16.149], [3.708, 3.488, 15.459], [9.336, 0.565, 19.857], [2.849, 2.007, 20.202], [4.986, 4.238, 17.62], [1.568, 5.907, 16.207], [3.419, 6.838, 17.919], [0.081, 7.323, 23.439], [8.657, 9.1, 20.218], [1.553, 7.324, 22.047], [4.036, 9.071, 23.814], [7.92, 9.072, 22.334], [6.572, 5.429, 18.307], [1.624, 0.641, 14.848], [6.804, 7.322, 22.046], [1.228, 9.07, 23.864], [9.362, 7.214, 19.693], [9.285, 9.074, 23.809], [4.034, 5.576, 23.819], [2.854, 1.246, 17.448], [6.613, 9.233, 17.916], [0.123, 2.183, 20.188], [4.267, 0.86, 15.105], [10.242, 2.937, 17.83], [6.342, 0.27, 14.385], [8.52, 2.093, 16.794], [0.95, 8.766, 16.152], [3.98, 5.583, 16.071], [8.136, 0.331, 13.014], [2.21, 6.668, 12.598], [10.46, 9.423, 13.645], [6.024, 7.407, 18.897], [2.908, 2.171, 13.994], [2.958, 9.812, 16.082], [7.892, 3.926, 18.046], [0.486, 7.324, 14.512], [4.23, 2.126, 12.375], [0.534, 7.772, 18.652], [8.964, 7.349, 15.028], [9.049, 8.994, 11.878], [5.238, 10.224, 12.472]]}, "structure_after_r2SCAN": {"cell_angstrom": [10.5, 10.5, 29.0], "elements": "O O Si O O O O Si Si O O Si O O O Si O O Si Si Si O O Si O O O Si O O Si Si O O O O O Si Si O O O Si Si O O Si O O Si O O O O O O O O O Si O Si Si O O O O Si Si O O Si Hf O O O Hf Hf O O O Hf O Hf O Hf Hf O O Hf Hf O O O O Hf O O O O Hf Hf O Hf Hf O O O O O O O O O Hf Hf Hf Hf O O O O O Hf O O Hf O O O O Hf O O O Hf Hf O O O Hf O O O Ce O O O Ho Ho O Ho O O O O Ho Ho O Ce O O O Ho O", "tags": "100010111010110001101101111100110011101101010001000101011110010100001000112212121111212222222122211212122112112211121222122111111112122211221221111111111111111111111", "positions_angstrom": [[8.006, 9.937, 10.24], [0.514, 7.755, 7.927], [7.578, 5.099, 5.966], [5.448, 2.96, 7.32], [0.087, 9.927, 10.713], [6.96, 9.418, 5.748], [9.909, 6.966, 12.206], [7.472, 4.402, 12.546], [2.604, 0.565, 9.354], [1.35, 4.02, 5.381], [9.415, 1.845, 10.963], [0.034, 3.964, 6.366], [1.244, 1.421, 9.578], [5.903, 1.137, 10.409], [3.249, 5.728, 5.612], [6.077, 6.374, 8.219], [7.47, 6.648, 5.392], [9.837, 6.164, 9.658], [10.252, 0.795, 9.982], [3.808, 7.034, 6.376], [5.111, 4.88, 10.6], [6.059, 4.376, 11.779], [5.039, 7.69, 5.547], [0.095, 0.41, 14.304], [3.659, 5.216, 11.256], [7.833, 2.866, 13.018], [4.656, 6.552, 13.996], [3.554, 7.405, 13.17], [6.71, 7.757, 7.652], [0.316, 5.029, 7.557], [6.635, 10.381, 9.624], [4.651, 0.888, 11.393], [4.504, 6.445, 7.75], [2.979, 3.756, 7.452], [7.422, 5.369, 13.803], [3.296, 0.225, 10.79], [8.652, 4.74, 11.495], [4.164, 3.02, 8.277], [9.903, 5.692, 11.214], [6.838, 8.105, 12.497], [4.05, 3.232, 5.129], [1.906, 6.235, 9.562], [5.555, 2.891, 5.713], [8.87, 1.719, 12.472], [9.461, 0.794, 8.56], [3.743, 1.508, 8.685], [9.966, 0.881, 7.03], [6.447, 9.128, 15.282], [0.534, 10.145, 6.718], [2.902, 4.169, 5.861], [2.411, 9.718, 8.457], [5.936, 6.061, 9.812], [6.595, 4.036, 5.201], [4.244, 7.904, 11.81], [0.008, 2.388, 6.753], [8.502, 8.037, 17.641], [9.611, 0.438, 15.609], [5.675, 9.08, 10.052], [2.877, 8.39, 14.253], [0.559, 6.25, 8.568], [9.084, 4.483, 5.8], [5.609, 8.722, 11.63], [1.488, 8.949, 7.371], [4.686, 3.735, 9.589], [8.576, 0.774, 6.22], [6.12, 1.372, 5.538], [6.996, 5.216, 7.501], [7.029, 0.372, 6.474], [2.164, 5.777, 11.115], [2.605, 8.134, 6.485], [6.599, 0.377, 8.099], [6.583, 7.89, 6.028], [1.314, 2.25, 18.358], [3.071, 9.181, 19.887], [6.355, 5.757, 23.585], [1.436, 0.509, 21.779], [9.168, 3.928, 19.336], [2.547, 9.256, 22.06], [2.27, 4.097, 18.073], [9.213, 4.008, 21.58], [6.178, 6.411, 16.241], [1.493, 6.134, 18.016], [8.315, 0.426, 17.744], [3.897, 3.968, 19.357], [3.913, 2.259, 23.549], [4.065, 0.422, 19.316], [-0.039, 0.506, 23.166], [3.966, 0.51, 21.585], [9.162, 2.259, 23.54], [2.55, 2.259, 22.069], [7.797, 5.757, 22.057], [9.16, 5.762, 23.536], [6.356, 9.252, 23.585], [7.969, 2.278, 19.918], [1.104, 2.257, 23.593], [5.212, 0.504, 23.17], [3.964, 4.006, 21.585], [0.366, 0.289, 18.351], [5.866, 10.243, 19.516], [6.682, 4.005, 21.778], [4.107, 7.408, 19.491], [5.21, 7.504, 23.163], [10.211, 1.771, 13.436], [5.211, 4.005, 23.17], [7.799, 2.256, 22.062], [7.952, 5.777, 19.783], [10.393, 5.551, 19.144], [1.433, 4.007, 21.779], [4.426, 9.917, 17.495], [5.192, 5.471, 19.668], [9.211, 7.506, 21.574], [6.683, 0.506, 21.775], [4.897, 2.271, 18.647], [2.672, 5.891, 19.887], [6.942, 7.199, 14.543], [-0.042, 4.007, 23.168], [9.971, 9.436, 17.161], [2.547, 5.759, 22.063], [1.103, 5.76, 23.587], [9.215, 0.511, 21.578], [0.836, 4.87, 11.444], [3.961, 7.504, 21.579], [6.356, 2.253, 23.589], [4.572, 2.377, 16.6], [6.424, 1.857, 15.946], [3.616, 3.617, 15.258], [9.223, 0.748, 19.587], [2.734, 2.19, 19.934], [4.905, 4.389, 17.397], [1.48, 6.057, 15.965], [3.33, 7.011, 17.648], [-0.042, 7.506, 23.16], [8.542, 9.279, 19.92], [1.43, 7.507, 21.768], [3.913, 9.255, 23.535], [7.797, 9.256, 22.055], [6.483, 5.583, 18.096], [1.616, 0.761, 14.699], [6.681, 7.506, 21.768], [1.105, 9.254, 23.585], [9.268, 7.379, 19.434], [9.162, 9.258, 23.53], [3.911, 5.76, 23.54], [2.813, 1.343, 17.289], [6.553, 9.391, 17.716], [0.021, 2.37, 19.92], [4.202, 0.985, 14.95], [10.151, 3.086, 17.556], [6.275, 0.446, 14.23], [8.451, 2.262, 16.521], [0.923, 8.914, 15.971], [3.915, 5.705, 15.888], [8.107, 0.357, 12.903], [2.182, 6.697, 12.526], [10.486, 9.51, 13.501], [5.95, 7.572, 18.699], [2.878, 2.277, 13.818], [2.93, 9.917, 15.896], [7.798, 4.075, 17.765], [0.486, 7.436, 14.38], [4.328, 2.116, 12.336], [0.443, 7.924, 18.421], [8.918, 7.537, 14.856], [9.032, 9.009, 11.831], [5.241, 10.172, 12.398]]}, "notes_on_the_results": {"known_limit": "Where our DFT code holds a lanthanide's 4f shell in the core, it uses pslibrary's PAW files with an added f projector. That projector was set by agreement with VASP, so a repeat in VASP isn't wholly independent. "}, "run_times": ["melt and quench of 2 cells with the learned potential PET-MAD, 64 runs (165 atoms): 2,097 to 5,542 s each on 4 vCPUs (AMD EPYC, Intel Xeon).", "r²SCAN relaxation in our DFT code, 128 runs (165 atoms): 341 to 6,477 s each on 16 vCPUs (AMD EPYC, Intel Xeon).", "HSE06 single point in our DFT code, 4 runs (165 atoms): 601 to 777 s each on 16 vCPUs (AMD EPYC)."]}